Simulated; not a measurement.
{"formula": "LiBiZnO4", "space_group": "Imma", "property": "effective masses", "method": {"name": "r²SCAN without spin–orbit coupling or phonons, as the bare bands' conductivity masses, averaged over each edge's carriers at 300 K", "program": "The DFT code and BoltzTraP2 26.3.1"}, "notes": ["A carrier's mass is the harmonic mean over directions.", "The distance to the next band is the least at one k-point, among the states within 0.1 eV of the edge.", "Spin–orbit coupling on its heavy atoms can change the masses markedly.", "The remaining notes are on the crystal's structure and ground state.", "The gap of an oxide of Zn, Cd, In or tetravalent Sn in r²SCAN is often half the real one."], "caution": "Some of these results are doubtful; see the notes after them.", "structure": {"cell": {"a": 6.084, "b": 6.474, "c": 8.74}, "sites": [["Li", "4e", 0, 0.25, 0.6401], ["Bi", "4a", 0, 0, 0], ["Zn", "4c", 0.25, 0.25, 0.25], ["O", "8h", 0, 0.0244, 0.2339], ["O", "8i", 0.2354, 0.25, 0.0023]], "relaxed_in": "r²SCAN", "starting_structure": "a calculated one from the Alexandria database"}, "values": {"electron_mass_mₑ": 0.43, "electron_masses_by_direction_mₑ": {"along b": 0.4, "along c": 0.42, "along a": 0.47}, "electron_density_of_states_mass_mₑ": 0.42, "effective_density_of_conduction_states_at_300_K_per_cm3": 6.8e+18, "conduction_bottom_at": "Γ", "distance_to_the_next_conduction_band_eV": 1.31, "hole_mass_mₑ": 2.0, "hole_masses_by_direction_mₑ": {"along a": 0.74, "along c": 14, "along b": 20}, "hole_density_of_states_mass_mₑ": 4.2, "effective_density_of_valence_states_at_300_K_per_cm3": 2.2e+20, "valence_top_at": "Γ", "distance_to_the_next_valence_band_eV": 0.3}, "ground_state": {"method": "r²SCAN", "program": "dft", "energy_above_hull_meV_per_atom": 33, "magnetic_order": "none"}, "notes_on_the_results": {"notes": ["The gap of these bands, 0.81 eV, is well under HSE06's with spin–orbit coupling, 1.99, so their edges may be other states than the real ones, or have other shapes."], "on_the_method": {"known_error": "These bands' gap is far from HSE06's, which our tests don't cover, and a light band's mass can then be off by a factor of two or more."}}, "run_times": {"this_property": ["r²SCAN single point with band energies, 2 runs (14 atoms, 5×5×5 k-mesh): 13 s (bands at 35 k-points) and 15 s (bands at 58 k-points) on 4 vCPUs (Intel Xeon).", "r²SCAN single point with band energies, 4 runs (14 atoms, 5×5×5 k-mesh): from 5 s (bands at 254 k-points) to 42 s (bands at 320 k-points) on 16 vCPUs, summing to 62 s.", "BoltzTraP2, band interpolation and Boltzmann transport (14 atoms, 5 bands, 502 irreducible k-points): 23 s on 4 vCPUs (Intel Xeon).", "Together these used 20 vCPU-minutes."]}}